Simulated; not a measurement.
{"property": "how strain changes a hop's barrier", "host": "fcc Cu", "formula": "Cu", "defect": "Mg on a site of Cu paired with a vacancy of Cu", "symbol": "Mg_Cu–v_Cu", "method": "Plane-wave PAW DFT, in a supercell of 108 sites with 4×4×4 k-points, Methfessel–Paxton smearing of 0.2 eV and the defect's own symmetry, at 0 K and without vibrations, dispersion or spin–orbit coupling. The starts are the lowest form and the highest saddle of the lowest path for long-range travel that a search with elastic bands had found in r²SCAN, without strain and with an older build. That path keeps the vacancy within 3.6 Å of the guest. PBEsol relaxed the atoms to 0.005 eV/Å without strain, and to 0.01 at each strain of the series. The saddle, to twice those forces, came from a minimum-mode search on 2×2×2 k-points that tested its curvature and order once but not its ends, and was mostly followed by relaxations across that mode and our own Newton steps along it. r²SCAN and RPBE each moved the atoms again, without strain. Each method has its own lattice and elastic constants, and its cutoff's middle is 390 eV in PBEsol, 450 eV in r²SCAN and 390 eV in RPBE. Each relaxed cell was searched for lower electronic states of that symmetry. A strained one starts from the unstrained structure and magnetic order, so another form may come lower under strain. Dipoles come from the stress less the perfect supercell's, averaged over the defect's own symmetry.", "known_error": "This kind missed its check against measurements. The main methods missed five measured migration volumes, all small and four of them in metals, by 93% of their mean size on average, and one in its sign. PBEsol came within 15% on average of ten activation volumes of diffusion in Cu, Ag, Au and Al, but those are mostly the vacancy's formation. Five interstitials' anisotropies at rest in bcc metals came within 4% on average, though four were measured only as one range. No compound or saddle's anisotropy was checked. The k-mesh suits the barrier and the migration volume, in which its error mostly cancels, but is coarse for each state's own relaxation volume and dipole. ", "definitions": "Strain and stress are positive in tension. The conventional cell's a lies along x and its b in the plane of x and y, and tensors are listed as xx, yy, zz, yz, xz and xy. The elastic dipole is minus the formation energy's slope in the strain, with the atoms' chemical potentials fixed. The relaxation volume is that energy's slope in the pressure, where 1 Å³ is 6.24 meV/GPa. It's the crystal's change of volume at a fixed number of sites. An atom's listed neighbours are only its nearest, and may leave out bonds that are over about a tenth longer. So these volumes and the series leave out the new site that a vacancy's atom may take elsewhere, which its formation volume and enthalpy would include. The barrier is the saddle's energy over the lowest form's, which needn't lie beside it, and leaves out the defect's formation. The migration dipole is the saddle's less the mean over the lowest form's orientations, and a positive migration volume means that pressure raises the barrier. Under biaxial strain the crystal is a film on the named plane with a free face, and under uniaxial stress a bar along the named direction with free sides, both by linear elasticity. Slopes are for the printed orientation under each equivalent plane or direction. The series takes at each sign the one that lowers the energy most, as if the defect could turn, and does so for the form and the saddle separately, so it gives the easiest copy of this hop, which needn't be enough for long-range travel. The barrier's slopes hold only while a strain splits the lowest form's orientations by less than kT.", "notes": [], "host_crystal": {"space_group": "Fm-3m", "a_b_c_Å": {"PBEsol": [3.563, 3.563, 3.563], "r²SCAN": [3.576, 3.576, 3.576], "RPBE": [3.673, 3.673, 3.673]}, "volume_per_atom_Å3": {"PBEsol": 11.31, "r²SCAN": 11.43, "RPBE": 12.39}, "bulk_modulus_GPa": {"PBEsol": 168, "r²SCAN": 163, "RPBE": 124}, "elastic_constants_in_PBEsol_GPa": {"C11": 210, "C12": 148, "C44": 93}}, "lowest_form": {"structure_in_PBEsol": {"point_group_within_0.04_Å": "mm2", "in_words": "One Mg has 11 Cu at 2.52 to 2.74 Å, and lies 0.23 Å from a site of Cu, which in the perfect crystal has 12 neighbours at a mean 2.52 Å. A site of Cu, which in the perfect crystal has 12 neighbours at a mean 2.52 Å, is empty, with 1 Mg at 2.29 Å and 11 Cu at 2.46 to 2.59 Å from its middle.", "nearest_atoms_Å": ["Mg -0.81 -0.81 0.00", "Cu -0.94 2.53 0.00", "Cu 2.53 -0.94 0.00", "Cu 2.56 2.56 0.00", "Cu 0.81 2.57 1.77", "Cu 2.57 0.81 1.77", "Cu 0.81 2.57 -1.77", "Cu 2.57 0.81 -1.77", "Cu 0.86 -0.98 1.88", "Cu -0.98 0.86 1.88", "Cu 0.86 -0.98 -1.88", "Cu -0.98 0.86 -1.88", "Cu -2.77 0.84 0.00", "Cu 0.84 -2.77 0.00", "Cu -2.76 -0.96 1.80", "Cu -0.96 -2.76 1.80", "Cu -2.76 -0.96 -1.80", "Cu -0.96 -2.76 -1.80", "Cu -2.74 -2.74 0.00"]}, "Bader_charges_and_volumes_in_PBEsol": "Mg +1.52 e and 5.6 Å³", "elastic_dipole_eV": {"PBEsol": [0.7, 0.7, 3.3, 0.0, 0.0, -1.4], "r²SCAN": [0.8, 0.8, 3.3, 0.0, 0.0, -1.4], "RPBE": [0.8, 0.8, 2.9, 0.0, 0.0, -1.2]}, "relaxation_volume_Å3": {"PBEsol": 1.5, "r²SCAN": 1.6, "RPBE": 2.0}}, "saddle": {"structure_in_PBEsol": {"point_group_within_0.04_Å": "m", "in_words": "One Mg has 12 Cu at 2.53 to 2.68 Å, and lies 0.15 Å from a site of Cu, which in the perfect crystal has 12 neighbours at a mean 2.52 Å. One Cu lies between the sites, with 4 Cu at 2.32 to 2.36 Å. A site of Cu, which in the perfect crystal has 12 neighbours at a mean 2.52 Å, is empty, with 1 Mg at 2.37 Å and 10 Cu at 2.42 to 2.67 Å from its middle. A site of Cu, which in the perfect crystal has 12 neighbours at a mean 2.52 Å, is empty, with 11 Cu at 2.39 to 2.65 Å from its middle.", "nearest_atoms_Å": ["Mg -1.92 -0.61 0.00", "Cu 0.62 0.27 0.00", "Cu 1.58 1.08 1.95", "Cu 1.58 1.08 -1.95", "Cu -0.22 -0.74 1.96", "Cu -0.22 -0.74 -1.96", "Cu -0.14 -2.42 0.00", "Cu 3.23 1.01 0.00", "Cu 1.50 2.75 0.00", "Cu -1.98 2.77 0.00", "Cu 3.28 -2.47 0.00", "Cu -0.23 2.79 1.77", "Cu -0.23 2.79 -1.77", "Cu 3.29 -0.72 1.78", "Cu 3.29 -0.72 -1.78", "Cu 1.55 -2.48 1.79", "Cu 1.55 -2.48 -1.79", "Cu -2.02 1.10 1.86", "Cu -2.02 1.10 -1.86", "Cu -3.83 1.09 0.00"]}, "Bader_charges_and_volumes_in_PBEsol": "Mg +1.53 e and 5.3 Å³; Cu -0.04 e and 14.0 Å³", "elastic_dipole_eV": {"PBEsol": [1.8, 0.0, 7.6, 0.0, 0.0, -0.4], "r²SCAN": [2.0, 0.3, 7.5, 0.0, 0.0, -0.5], "RPBE": [1.8, 0.3, 6.8, 0.0, 0.0, -0.4]}, "relaxation_volume_Å3": {"PBEsol": 3.0, "r²SCAN": 3.3, "RPBE": 3.8}}, "hop": {"largest_moves_between_its_ends": "Cu by (-1.7, 1.8, 0.0) Å", "barrier_eV": {"PBEsol": 0.83, "r²SCAN": 0.81, "RPBE": 0.69}, "migration_dipole_eV": {"PBEsol": [0.2, -1.5, 6.0, 0.0, 0.0, -0.4], "r²SCAN": [0.4, -1.3, 5.9, 0.0, 0.0, -0.5], "RPBE": [0.3, -1.2, 5.2, 0.0, 0.0, -0.4]}, "migration_volume_Å3": {"PBEsol": 1.5, "r²SCAN": 1.7, "RPBE": 1.9}, "slopes_of_the_barrier": {"meV_per_%_of_biaxial_strain": {"(1 1 1), (1 1 -1)": {"PBEsol": -25, "r²SCAN": -28, "RPBE": -24}, "(1 -1 -1), (1 -1 1)": {"PBEsol": -15, "r²SCAN": -16, "RPBE": -14}}, "meV_per_%_of_strain_under_uniaxial_stress": {"[1 0 0]": {"PBEsol": 16, "r²SCAN": 15, "RPBE": 14}, "[0 1 0]": {"PBEsol": 41, "r²SCAN": 39, "RPBE": 34}, "[0 0 1]": {"PBEsol": -66, "r²SCAN": -63, "RPBE": -56}}}, "classical_rates_with_an_assumed_prefactor_of_1e13_per_s": {"at_400_°C": {"log10_of_hops_per_s": {"PBEsol": 6.8, "r²SCAN": 6.9, "RPBE": 7.8}, "factor_at_1_GPa_of_pressure": {"PBEsol": 0.85, "r²SCAN": 0.84, "RPBE": 0.82}, "range_of_the_methods_in_decades": 1.1}}}, "agreement_of_the_methods": "Each of the defect's volumes and slopes has 3 methods. Of the 8 that aren't close to zero, they agree on every sign, and their range is a median 16% of the largest size.", "series_in_PBEsol": {"hydrostatic_pressure": {"volume_change_%": [-1.5, 0.0, 1.5], "pressure_GPa": [2.62, 0.0, -2.42], "lowest_form": {"mean_distance_from_Mg_to_its_11_nearest_Cu_Å": [2.581, 2.597, 2.614], "mean_distance_from_an_empty_site_of_Cu_to_its_neighbours_Å": [2.486, 2.502, 2.519]}, "saddle": {"mean_distance_from_Mg_to_its_12_nearest_Cu_Å": [2.584, 2.599, 2.615], "mean_distance_from_an_empty_site_of_Cu_to_its_neighbours_less_any_that_has_left_its_site_Å": [2.523, 2.538, 2.554]}, "barrier_eV": [0.855, 0.831, 0.807]}, "biaxial_strain_on_(1 1 1)_unless_another_is_named": {"strain_%": [-2.0, -1.0, 0.0, 1.0, 2.0], "stress_GPa": [-7.39, -3.45, 0.0, 3.0, 5.59], "volume_change_per_unit_strain": 1.28, "lowest_form": {"plane": ["(1 -1 -1)", "(1 -1 -1)", null, "(1 1 1)", "(1 1 1)"], "mean_distance_from_Mg_to_its_11_nearest_Cu_Å": [2.577, 2.587, 2.597, 2.615, 2.634], "mean_distance_from_an_empty_site_of_Cu_to_its_neighbours_Å": [2.476, 2.489, 2.502, 2.518, 2.533]}, "saddle": {"plane": ["(1 -1 -1)", "(1 -1 -1)", null, "(1 1 1)", "(1 1 1)"], "mean_distance_from_Mg_to_its_12_nearest_Cu_Å": [2.575, 2.587, 2.599, 2.614, 2.628], "mean_distance_from_an_empty_site_of_Cu_to_its_neighbours_less_any_that_has_left_its_site_Å": [2.513, 2.525, 2.538, 2.55, 2.563]}, "barrier_eV": [0.882, 0.86, 0.831, 0.823, 0.817]}, "uniaxial_stress_along_[1 0 0]_unless_another_is_named": {"strain_%": [-1.0, 0.0, 1.0], "stress_GPa": [-0.84, 0.0, 0.92], "volume_change_per_unit_strain": 0.17, "lowest_form": {"direction": ["[1 0 0]", null, "[0 0 1]"], "mean_distance_from_Mg_to_its_11_nearest_Cu_Å": [2.598, 2.597, 2.604], "mean_distance_from_an_empty_site_of_Cu_to_its_neighbours_Å": [2.5, 2.502, 2.503]}, "saddle": {"direction": ["[0 1 0]", null, "[0 0 1]"], "mean_distance_from_Mg_to_its_12_nearest_Cu_Å": [2.599, 2.599, 2.601], "mean_distance_from_an_empty_site_of_Cu_to_its_neighbours_less_any_that_has_left_its_site_Å": [2.537, 2.538, 2.54]}, "barrier_eV": [0.8, 0.831, 0.79]}}, "run_times": ["PBEsol relaxation and search for lower states of the perfect supercell, in the DFT code (108 atoms): 77 s on 16 vCPUs (AMD EPYC).", "PBEsol relaxation and search for lower states, in the DFT code (107 atoms): 255 s on 16 vCPUs (AMD EPYC).", "PBEsol relaxations and searches for lower states under strain of the perfect supercell, in the DFT code, 6 runs (108 atoms): 120 to 403 s each on 16 vCPUs (AMD EPYC).", "PBEsol relaxations and searches for lower states under strain, in the DFT code, 2 runs (107 atoms): 561 to 952 s each on 16 vCPUs (AMD EPYC).", "PBEsol relaxations and searches for lower states under strain, in the DFT code, in which at least one calculation stopped for want of memory (107 atoms): 408 s on 16 vCPUs (AMD EPYC).", "PBEsol relaxations and searches for lower states under strain, in the DFT code (107 atoms): 787 s on 32 vCPUs (AMD EPYC).", "PBEsol saddle search, in the DFT code (107 atoms): 414 s on 16 vCPUs (AMD EPYC).", "PBEsol saddle search and search for lower states, in the DFT code (107 atoms): 501 s on 16 vCPUs (AMD EPYC).", "PBEsol saddle searches and searches for lower states under strain, in the DFT code, 2 runs (107 atoms): 812 to 861 s each on 16 vCPUs (AMD EPYC).", "PBEsol saddle searches and searches for lower states under strain, in the DFT code, in which at least one calculation stopped for want of memory (107 atoms): 309 s on 16 vCPUs (AMD EPYC).", "PBEsol saddle searches and searches for lower states under strain, in the DFT code (107 atoms): 1,652 s on 32 vCPUs (AMD EPYC).", "r²SCAN relaxation and search for lower states of the perfect supercell, in the DFT code (108 atoms): 148 s on 16 vCPUs (AMD EPYC).", "r²SCAN relaxation and search for lower states, in the DFT code (107 atoms): 427 s on 16 vCPUs (AMD EPYC).", "r²SCAN saddle search and search for lower states, in the DFT code, in which at least one calculation stopped for want of memory (107 atoms): 677 s on 16 vCPUs (AMD EPYC).", "r²SCAN saddle search and search for lower states, in the DFT code (107 atoms): 312 s on 32 vCPUs (AMD EPYC).", "RPBE relaxation and search for lower states of the perfect supercell, in the DFT code (108 atoms): 75 s on 16 vCPUs (AMD EPYC).", "RPBE relaxation and search for lower states, in the DFT code (107 atoms): 477 s on 16 vCPUs (AMD EPYC).", "RPBE saddle search and search for lower states, in the DFT code (107 atoms): 416 s on 16 vCPUs (AMD EPYC)."]}